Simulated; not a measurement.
{"material": "amorphous Ti₀.₆Be₀.₄O₁.₁₆N₀.₂₉ on 4H-SiC", "family": "amorphous insulators on GaN and silicon carbide", "design": {"channel": "4H-SiC", "host": "Ti", "guest": "Be", "share": 0.4, "nitrogen": 0.2}, "what": "one cell of amorphous Ti₀.₆Be₀.₄O₁.₁₆N₀.₂₉", "formula": "Be19Ti29N14O56", "method": "Quenched from the melt with the learned potential PET-MAD, which also gave the vibrations, and relaxed with its cell in r²SCAN (our DFT code). The gap with vibrations is from one snapshot, so its difference from the gap at rest is noisy. A gap is at Γ. It passes over one filled level for every 20 anions, and up to as many empty ones that are spread over fewer than ten atoms. The optical permittivity is from r²SCAN in VASP.", "check_against_measurements": {"summary": "Barriers for holes were compared with 18 photoemission values from three groups, mostly of simple oxides on GaN. A change of insulator within one group's values was 0.63 eV off, against 1.03 eV for predicting no change, but among the metal oxides alone it was hardly better than predicting no change. Barriers for electrons failed the same check (1.6 eV off, no better than no change), and oxynitrides, the interface's own dipole and the other properties are unchecked.", "properties": {"barrier for holes": {"bar": "missed, with an error in a change of 0.63 eV, where 0.5 was allowed and predicting no change gives 1.03", "least_change_taken_as_resolved": "0.65 eV"}}, "failed": {"barrier for electrons": "an error in a change of 1.63 eV, against a bar of 0.50 and 1.60 for predicting no change"}}, "known_limit": "Against 12 measured cases on GaN and SiC, ten of this method's conduction edges were within about 0.8 eV, as often high as low. MgO's was about 3 eV too low, and that of an oxide of Al and Ti 1.5 eV too high. So a change in the barrier for electrons between insulators was no better than predicting none.", "caveats": ["By our own rule, a cell is partly crystallised if its cations' strongest Bragg peak is over half a perfect crystal's. Glassy ones have 0.15 to 0.4 of it, and some lie between.", "The hybrid's gaps of these glasses can miss those of real films by about 2 eV either way. Silica's is 9.9 eV against a measured 8.9 (Afanas'ev and Stesmans, 2000), and MgO's barriers on GaN are 2.3 eV for holes and 0.1 for electrons, against a measured 1.2 and 2.8 (Supardan and colleagues, 2019)."], "quench_ps": 15.0, "partly_crystallised": false, "density_g_cm3": 3.44, "optical_permittivity_zz": 5.116, "gap_ev": {"r2scan": 2.625, "hse06": 3.598, "dielectric_dependent_pbe0": 3.897, "dielectric_dependent_pbe0_with_vibrations": 3.623}, "cations": {"Be": {"anions_around": 3.842, "median_bond_angstrom": 1.639}, "Ti": {"anions_around": 5.241, "median_bond_angstrom": 1.957}}, "largest_force_left_ev_angstrom": 0.044, "structure_from_learned_potential": {"lattice_angstrom": [[10.871, 0.0, 0.0], [0.0, 10.871, 0.0], [0.0, 0.0, 10.871]], "sites_fractional": [["O", 0.9165, 0.4869, 0.9886], ["Ti", 0.7477, 0.1448, 0.3932], ["O", 0.446, 0.8913, 0.9591], ["O", 0.6246, 0.6297, 0.6905], ["O", 0.231, 0.2338, 0.7826], ["N", 0.4578, 0.1674, 0.9472], ["Be", 0.1711, 0.1359, 0.6833], ["Be", 0.5234, 0.5553, 0.3974], ["Ti", 0.3415, 0.3658, 0.2426], ["O", 0.3437, 0.2025, 0.2122], ["O", 0.8299, 0.5951, 0.6033], ["Ti", 0.7153, 0.9622, 0.5954], ["Ti", 0.3083, 0.7338, 0.9379], ["O", 0.4326, 0.8854, 0.5615], ["Be", 0.4819, 0.6519, 0.6608], ["Be", 0.5621, 0.8027, 0.0096], ["Be", 0.6507, 0.6817, 0.8245], ["Be", 0.4175, 0.6334, 0.1497], ["Be", 0.7372, 0.5164, 0.6855], ["O", 0.1001, 0.2264, 0.5945], ["O", 0.8155, 0.7735, 0.3074], ["O", 0.9557, 0.763, 0.7775], ["Be", 0.8319, 0.849, 0.4402], ["O", 0.3001, 0.8567, 0.3601], ["Be", 0.2547, 0.4802, 0.0233], ["O", 0.1299, 0.513, 0.1081], ["O", 0.7239, 0.5603, 0.1922], ["Ti", 0.4393, 0.068, 0.5863], ["Ti", 0.7882, 0.042, 0.1231], ["O", 0.9435, 0.3834, 0.5698], ["N", 0.6906, 0.1807, 0.8354], ["O", 0.4665, 0.4271, 0.8434], ["Ti", 0.0543, 0.2374, 0.3031], ["O", 0.6696, 0.81, 0.8903], ["Ti", 0.9128, 0.1137, 0.8141], ["Be", 0.1589, 0.9838, 0.8601], ["O", 0.4905, 0.6701, 0.0182], ["O", 0.1744, 0.7876, 0.6064], ["N", 0.2075, 0.0592, 0.9804], ["O", 0.0716, 0.0574, 0.7685], ["Ti", 0.3058, 0.0533, 0.2994], ["Ti", 0.1473, 0.2221, 0.9429], ["N", 0.4269, 0.4307, 0.3704], ["O", 0.0686, 0.5673, 0.5822], ["O", 0.9264, 0.5571, 0.3886], ["N", 0.9226, 0.9607, 0.1937], ["N", 0.9251, 0.9941, 0.9577], ["O", 0.9612, 0.7825, 0.4765], ["O", 0.1237, 0.7436, 0.9878], ["Be", 0.8405, 0.3496, 0.6688], ["Ti", 0.9224, 0.3095, 0.0772], ["O", 0.3833, 0.4875, 0.1169], ["O", 0.1806, 0.9355, 0.1908], ["O", 0.3993, 0.7244, 0.7563], ["O", 0.2314, 0.8654, 0.8337], ["O", 0.5593, 0.99, 0.7051], ["N", 0.639, 0.1229, 0.53], ["Ti", 0.8634, 0.8478, 0.8872], ["Ti", 0.1179, 0.3974, 0.6475], ["Ti", 0.0547, 0.0188, 0.1035], ["Ti", 0.304, 0.8494, 0.6813], ["O", 0.2114, 0.6133, 0.3494], ["Ti", 0.0208, 0.7216, 0.6218], ["N", 0.4361, 0.6329, 0.5163], ["O", 0.2802, 0.58, 0.921], ["Be", 0.9648, 0.4109, 0.8606], ["O", 0.8232, 0.9928, 0.4669], ["O", 0.2595, 0.3376, 0.9858], ["O", 0.288, 0.037, 0.6591], ["O", 0.6949, 0.3834, 0.6305], ["O", 0.3061, 0.7258, 0.1287], ["O", 0.6269, 0.8284, 0.1404], ["O", 0.4896, 0.652, 0.2777], ["Ti", 0.6445, 0.9959, 0.8454], ["O", 0.4673, 0.2222, 0.6835], ["Be", 0.9027, 0.8105, 0.1838], ["Ti", 0.6337, 0.2121, 0.9923], ["Ti", 0.4399, 0.7869, 0.4215], ["Ti", 0.3872, 0.2777, 0.837], ["N", 0.9744, 0.2582, 0.9042], ["O", 0.8749, 0.7553, 0.0421], ["Be", 0.9383, 0.6994, 0.3558], ["Ti", 0.0729, 0.5144, 0.2702], ["O", 0.8356, 0.4411, 0.7867], ["Be", 0.5724, 0.9414, 0.2353], ["O", 0.7204, 0.3151, 0.3523], ["Be", 0.7979, 0.501, 0.9099], ["O", 0.1772, 0.3743, 0.32], ["N", 0.0516, 0.1959, 0.1298], ["O", 0.0865, 0.4433, 0.7976], ["Be", 0.9326, 0.5223, 0.5336], ["Ti", 0.1985, 0.7727, 0.2442], ["O", 0.4, 0.0933, 0.4301], ["Be", 0.9612, 0.2327, 0.5508], ["O", 0.6771, 0.5706, 0.9115], ["N", 0.7872, 0.2107, 0.0954], ["Ti", 0.6599, 0.7056, 0.255], ["O", 0.6679, 0.5872, 0.4193], ["O", 0.9254, 0.1971, 0.4095], ["Ti", 0.6421, 0.2317, 0.6694], ["O", 0.6787, 0.0531, 0.265], ["Ti", 0.0149, 0.6465, 0.0488], ["O", 0.4385, 0.9921, 0.1867], ["O", 0.6475, 0.0309, 0.0189], ["O", 0.6063, 0.3738, 0.0482], ["Ti", 0.3836, 0.0321, 0.0273], ["N", 0.7935, 0.9662, 0.7558], ["Ti", 0.5297, 0.4987, 0.978], ["Be", 0.7125, 0.6596, 0.5484], ["O", 0.1592, 0.1161, 0.3508], ["O", 0.8578, 0.2018, 0.6625], ["O", 0.5749, 0.8553, 0.3569], ["Ti", 0.3131, 0.5206, 0.465], ["O", 0.724, 0.8041, 0.542], ["N", 0.0266, 0.7015, 0.2227], ["N", 0.943, 0.3911, 0.2376], ["O", 0.2741, 0.4306, 0.5996], ["Ti", 0.7894, 0.4599, 0.3123]]}, "structure_after_r2scan": {"lattice_angstrom": [[10.615, 0.046, 0.011], [0.046, 10.778, -0.047], [0.011, -0.047, 11.188]], "sites_fractional": [["O", 0.9089, 0.4841, 0.9865], ["Ti", 0.7428, 0.1527, 0.3998], ["O", 0.4336, 0.8639, 0.9711], ["O", 0.6262, 0.6361, 0.6913], ["O", 0.2214, 0.2495, 0.7815], ["N", 0.4574, 0.1549, 0.9396], ["Be", 0.1758, 0.1419, 0.6849], ["Be", 0.5179, 0.5593, 0.4116], ["Ti", 0.3413, 0.373, 0.2628], ["O", 0.3491, 0.2102, 0.229], ["O", 0.8376, 0.5988, 0.5967], ["Ti", 0.7281, 0.9662, 0.5966], ["Ti", 0.3051, 0.7361, 0.9276], ["O", 0.4253, 0.8862, 0.5645], ["Be", 0.4791, 0.6594, 0.6635], ["Be", 0.5722, 0.8026, 0.0234], ["Be", 0.6473, 0.6866, 0.8228], ["Be", 0.4202, 0.6301, 0.1648], ["Be", 0.7406, 0.5231, 0.6812], ["O", 0.113, 0.227, 0.5879], ["O", 0.8089, 0.771, 0.2993], ["O", 0.9541, 0.7506, 0.7661], ["Be", 0.8274, 0.8501, 0.4298], ["O", 0.293, 0.8608, 0.3546], ["Be", 0.2731, 0.4785, 0.0353], ["O", 0.1352, 0.5026, 0.1054], ["O", 0.7221, 0.5574, 0.1999], ["Ti", 0.4439, 0.0672, 0.5838], ["Ti", 0.7569, 0.0302, 0.1388], ["O", 0.9518, 0.3858, 0.5762], ["N", 0.6943, 0.1824, 0.8297], ["O", 0.4898, 0.4079, 0.8459], ["Ti", 0.048, 0.2399, 0.2978], ["O", 0.6663, 0.8112, 0.894], ["Ti", 0.9154, 0.118, 0.8071], ["Be", 0.1219, 0.9831, 0.8684], ["O", 0.5391, 0.6656, 0.0795], ["O", 0.1647, 0.8026, 0.6062], ["N", 0.2085, 0.0671, 0.9772], ["O", 0.072, 0.0661, 0.7565], ["Ti", 0.3062, 0.058, 0.2999], ["Ti", 0.1488, 0.2295, 0.9503], ["N", 0.4194, 0.4347, 0.3928], ["O", 0.0837, 0.5694, 0.5711], ["O", 0.9295, 0.5532, 0.3865], ["N", 0.9076, 0.9555, 0.1734], ["N", 0.9761, 0.972, 0.9365], ["O", 0.9596, 0.7806, 0.464], ["O", 0.131, 0.7014, 0.9565], ["Be", 0.8449, 0.3532, 0.6685], ["Ti", 0.9128, 0.3044, 0.0754], ["O", 0.3888, 0.4829, 0.1372], ["O", 0.171, 0.9239, 0.172], ["O", 0.3905, 0.7289, 0.7589], ["O", 0.2201, 0.8744, 0.8364], ["O", 0.5668, 0.9848, 0.6999], ["N", 0.6398, 0.1248, 0.5372], ["Ti", 0.8797, 0.8405, 0.8822], ["Ti", 0.1291, 0.3922, 0.6608], ["Ti", 0.0487, 0.0196, 0.0975], ["Ti", 0.2921, 0.8626, 0.687], ["O", 0.209, 0.6084, 0.345], ["Ti", 0.0145, 0.7195, 0.6098], ["N", 0.4303, 0.6415, 0.5238], ["O", 0.346, 0.5739, 0.943], ["Be", 0.9632, 0.4123, 0.8597], ["O", 0.8257, 0.9954, 0.4621], ["O", 0.2739, 0.3409, 0.981], ["O", 0.2921, 0.0435, 0.6652], ["O", 0.6988, 0.3872, 0.6276], ["O", 0.3051, 0.7185, 0.1273], ["O", 0.6399, 0.8579, 0.1439], ["O", 0.479, 0.6522, 0.2951], ["Ti", 0.6487, 0.9914, 0.8393], ["O", 0.4647, 0.2192, 0.6842], ["Be", 0.8966, 0.8008, 0.1737], ["Ti", 0.6317, 0.212, 0.982], ["Ti", 0.4319, 0.7924, 0.4256], ["Ti", 0.3874, 0.2775, 0.8375], ["N", 0.9722, 0.2598, 0.9041], ["O", 0.8796, 0.7461, 0.0316], ["Be", 0.9331, 0.6969, 0.3479], ["Ti", 0.07, 0.5137, 0.2645], ["O", 0.8339, 0.4473, 0.7843], ["Be", 0.561, 0.9478, 0.2423], ["O", 0.7083, 0.3157, 0.3543], ["Be", 0.7909, 0.5028, 0.9049], ["O", 0.1675, 0.3709, 0.3248], ["N", 0.0524, 0.2014, 0.1248], ["O", 0.0837, 0.4567, 0.7998], ["Be", 0.9433, 0.5199, 0.528], ["Ti", 0.1978, 0.7687, 0.2398], ["O", 0.3961, 0.091, 0.4328], ["Be", 0.9714, 0.2368, 0.5491], ["O", 0.6688, 0.5749, 0.9073], ["N", 0.782, 0.1965, 0.0917], ["Ti", 0.643, 0.7064, 0.243], ["O", 0.6668, 0.5861, 0.4235], ["O", 0.9234, 0.2069, 0.413], ["Ti", 0.639, 0.2384, 0.6729], ["O", 0.6621, 0.0624, 0.2773], ["Ti", 0.0157, 0.6282, 0.0415], ["O", 0.4297, 0.9947, 0.1817], ["O", 0.6447, 0.0292, 0.0049], ["O", 0.6115, 0.3755, 0.0464], ["Ti", 0.378, 0.024, 0.0216], ["N", 0.8029, 0.9638, 0.7594], ["Ti", 0.5289, 0.5024, 0.9851], ["Be", 0.7162, 0.6626, 0.5406], ["O", 0.1467, 0.1055, 0.3344], ["O", 0.8673, 0.2025, 0.6619], ["O", 0.5672, 0.8558, 0.3519], ["Ti", 0.3018, 0.5308, 0.4818], ["O", 0.7229, 0.809, 0.5363], ["N", 0.0226, 0.6938, 0.2122], ["N", 0.9353, 0.3902, 0.2312], ["O", 0.2848, 0.4382, 0.6167], ["Ti", 0.783, 0.4616, 0.3177]]}, "run_times": ["r²SCAN and HSE06 on the channel's crystal in our DFT code (8 atoms): 8 s on 16 vCPUs (Intel Xeon).", "melt, quench and vibrations of the glass with PET-MAD, 6 runs (118 atoms): 3,501 to 4,304 s each on 4 vCPUs (AMD EPYC).", "r²SCAN relaxation of the glass in our DFT code, 6 runs (118 atoms): 172 to 465 s each on 16 vCPUs (AMD EPYC, Intel Xeon).", "levels of the glass in our DFT code, once with HSE06 and twice with dielectric-dependent PBE0, 6 runs (118 atoms): 264 to 665 s each on 16 vCPUs (AMD EPYC, Intel Xeon).", "melt and quench of the insulator on the channel with PET-MAD, 10 runs (289 atoms): 731 to 1,767 s each on 16 vCPUs (AMD EPYC, Intel Xeon).", "r²SCAN relaxation of the stack in our DFT code, 10 runs (385 atoms): 224 to 395 s each on 16 vCPUs (Intel Xeon)."]}